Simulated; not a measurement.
{"formula": "La3Au3Ga", "space_group": "C2/m", "property": "relaxed structure and formation energy", "method": {"name": "r²SCAN", "program": "our DFT code", "known_error": "On alloys and other crystals with few anions or none in our tests, it missed measured formation enthalpies by 0.05 eV per atom and volumes by 1.5% on average. Its competing phases and elements may have used any of our builds. Put on one zero, their energies agreed within 0.13 meV per atom in nine of ten, but about one magnetic run in fifty ended in another state."}, "notes": ["A learned potential took the relaxation's first steps, and DFT finished it. No distortion of lower symmetry was looked for, except any that an order of spins or orbitals brings, so the crystal may be unstable against one.", "The values with spin–orbit coupling rest on a further run, with no atom moved. All the others leave it out. In our tests on six compounds, our DFT code and VASP differed by 0.01 eV per atom on average in the coupling's effect on the formation energy.", "The hull is built from a list of measured and predicted phases of these elements, in the same method. Most of those were relaxed by a learned potential and then loosely by DFT, which in a few left the potential's cell as it was.", "In our tests the cohesive energies of 22 transition metals missed by 0.4 eV per atom on average, and a compound carries its elements' errors in proportion.", "The states at the Fermi level are averaged over about 0.1 eV.", "A label such as La1 counts that element's sites, in the structure's order.", "The formation energy is relative to double hcp La, fcc Au and α-Ga.", "Our list of phases has no other structure of this formula, so none was compared."], "structure": {"cell": {"a": 11.213, "b": 4.393, "c": 15.73, "beta": 109.75}, "sites": [["La", "4i", 0.0387, 0, 0.3934], ["La", "4i", 0.0964, 0, 0.9197], ["La", "4i", 0.248, 0, 0.2342], ["Au", "4i", 0.3628, 0, 0.4521], ["Au", "4i", 0.3763, 0, 0.9227], ["Au", "4i", 0.4689, 0, 0.7643], ["Ga", "4i", 0.2574, 0, 0.6069]], "relaxed_in": "r²SCAN", "before_relaxation": {"source": "a calculated one from the Alexandria database", "space_group": "C2/m", "cell": {"a": 11.225, "b": 4.408, "c": 15.773, "beta": 109.24}, "sites": [["La", "4i", 0.0342, 0, 0.3917], ["La", "4i", 0.0979, 0, 0.9194], ["La", "4i", 0.2468, 0, 0.235], ["Au", "4i", 0.3622, 0, 0.4545], ["Au", "4i", 0.3765, 0, 0.9225], ["Au", "4i", 0.4715, 0, 0.7648], ["Ga", "4i", 0.2597, 0, 0.6068]]}}, "values": {"formation_energy_eV_per_atom": -0.841, "energy_above_hull_meV_per_atom": 62, "cohesive_energy_eV_per_atom": 4.4, "band_gap_eV": 0.0, "states_at_fermi_level_per_eV_per_atom": 0.88, "unenhanced_sommerfeld_coefficient_mJ_per_K2_per_mol_of_atoms": 2.08, "density_g_per_cm3": 9.81, "volume_Å3_per_atom": 26.04, "magnetic_order": "none", "formation_energy_with_spin_orbit_eV_per_atom": -0.869, "band_gap_with_spin_orbit_eV": 0.0, "states_at_fermi_level_with_spin_orbit_per_eV_per_atom": 0.84, "dimensions_of_bonding": 3, "is_polar": false, "nearest_neighbours_Å": {"Au–Ga": 2.58, "Au–Au": 2.93, "La–Au": 3.12, "La–Ga": 3.17}, "neighbours": {"La1": "4 Ga (2 at 3.17, 1 at 3.32 and 1 at 3.42 Å), 7 Au (2 at 3.18, 4 at 3.29 and 1 at 3.43 Å) and 4 La (1 at 3.74, 1 at 3.97 and 2 at 4.03 Å)", "La2": "7 Au at 3.12 to 3.32 Å and 2 La at 3.80 and 3.84 Å", "La3": "6 Au at 3.17 to 3.28 Å, 2 Ga at 3.34 Å and 6 La at 3.80 to 4.07 Å", "Au1": "3 Ga (2 at 2.58 and 1 at 3.04 Å, the nearest two 117° apart), 1 Au at 2.93 Å and 6 La at 3.18 to 3.43 Å", "Au2": "2 Au at 3.01 Å and 7 La at 3.12 to 3.32 Å", "Au3": "1 Ga at 2.79 Å, 1 Au at 3.01 Å and 7 La at 3.17 to 3.29 Å", "Ga": "4 Au (2 at 2.58, 1 at 2.79 and 1 at 3.04 Å) and 6 La at 3.17 to 3.42 Å"}, "shortest_distances_of_other_pairs_Å": {"Ga–Ga": 3.97}, "lowest_mixture_of_other_formulas": [{"formula": "LaAu", "space_group": "Cmcm", "share_of_atoms": 0.571, "formation_energy_eV_per_atom": -0.9, "structure_is_from": "the Materials Project"}, {"formula": "LaAuGa", "space_group": "Imm2", "share_of_atoms": 0.429, "formation_energy_eV_per_atom": -0.905, "structure_is_from": "Alexandria"}], "energy_above_that_mixture_meV_per_atom": 62}, "notes_on_the_results": {"notes": ["No lower state came from starting with parallel or opposed spins."]}, "run_times": {"relaxation_and_ground_state": ["The learned potential PET-MAD, first guess at the structure, which DFT may not use (14 atoms): 10 s on 4 vCPUs (AMD EPYC).", "Our DFT code, r²SCAN single point (14 atoms, 36 k-points, spin-polarised): 81 s on 4 vCPUs (Intel Xeon).", "Our DFT code, r²SCAN single point, 12 runs: from 10 s (14 atoms, 120 k-points, light settings) to 52 s (28 atoms, 60 k-points, spin-polarised, light settings) on 16 vCPUs, summing to 5.8 min.", "Our DFT code, r²SCAN relaxation (14 atoms, 120 k-points, 7 steps): 56 s on 16 vCPUs (Intel Xeon).", "Our DFT code, r²SCAN single point with band energies (14 atoms, 144 k-points, bands at 215 k-points): 44 s on 16 vCPUs (Intel Xeon).", "Our DFT code, r²SCAN single point with density of states (14 atoms, 64 k-points, 512-point k-mesh for the density of states): 14 s on 16 vCPUs (AMD EPYC).", "Our DFT code, r²SCAN+SOC single point with density of states (14 atoms, 64 k-points, 512-point k-mesh for the density of states): 95 s on 16 vCPUs (AMD EPYC).", "Together these used 2.6 vCPU-hours."]}}